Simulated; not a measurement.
{"formula": "TbScO3", "space_group": "Pnma", "property": "the gap's shift by zero-point motion and by warming, and its slope", "method": {"name": "the gap with temperature, starting from the crystal as relaxed in r²SCAN", "program": "VASP 6.6.1; our DFT code; the learned potential PET-OMat", "settings": {"functional": "r2SCAN"}, "run_in": "r²SCAN", "in_general": "Second-order perturbation theory (Allen, Heine and Cardona, non-adiabatic) shifts the ground state's band edges by PBEsol's or r²SCAN's harmonic phonons, corrected for long polar waves. Thermal expansion comes from a learned potential, which relaxes the crystal itself, and its effect from the ground state's method. Anharmonicity, spin–orbit coupling and excitons are omitted. PBE's zero-point shifts mostly lie within 25% of measured ones (Miglio and others, 2020), and slopes are usually too gentle. A run that names no functional takes r²SCAN where the tool allows that for the crystal, and otherwise PBEsol. In our tests on 15 crystals, r²SCAN's zero-point shifts were 40% over measured ones at the median. PBEsol's shifts are ABINIT's or Quantum ESPRESSO 7.5's, with our own pseudopotentials. r²SCAN's are VASP's, from displaced supercells. Our scripts join the sums and work out α, the expansion, supercells' force constants and, outside ABINIT, the longest waves.", "caveats": ["Its expansion is a learned potential's. Such potentials' expansions are typically 10 to 20% off measurement, and they often err on which axis expands more.", "Our PAW files hold the 4f electrons of Tb in the core, as those of a trivalent ion, so its 4f moments and levels are left out unless a method treats that shell by name."]}, "caution": "Some of these results are doubtful; see the notes after them.", "structure": {"cell": {"a": 5.726, "b": 7.915, "c": 5.434}, "sites": [["Tb", "4c", 0.063, 0.25, 0.4802], ["Sc", "4a", 0, 0, 0], ["O", "4c", 0.4464, 0.25, 0.627], ["O", "8d", 0.1945, 0.5664, 0.6919]], "relaxed_in": "r²SCAN", "starting_structure": "a measured one from the Crystallography Open Database"}, "values": {"zero-point_shift_of_the_gap_with_r²SCAN's_phonons_in_meV": null, "shift_of_the_gap_at_300_K_from_the_static_crystal's_with_r²SCAN's_phonons_in_meV": null, "change_of_the_gap_with_temperature_near_300_K_with_r²SCAN's_phonons_in_meV/K": null, "change_of_the_gap_with_temperature_near_300_K_at_a_fixed_lattice_with_r²SCAN's_phonons_in_meV/K": -0.685, "zero-point_shift_of_the_gap_at_a_fixed_lattice_with_r²SCAN's_phonons_in_meV": -549, "shift_of_the_gap_at_300_K_at_a_fixed_lattice_with_r²SCAN's_phonons_in_meV": -659, "band_gap_at_300_K_with_r²SCAN's_phonons_in_eV": null, "Fröhlich_coupling_α_of_the_more_strongly_coupled_carrier_with_r²SCAN's_phonons": 4.6}, "notes_on_the_results": {"notes": ["The gap with temperature, by the non-adiabatic theory of Allen, Heine and Cardona in VASP, with r²SCAN's electrons and harmonic phonons in the ground state's own cell. Between the ground state's band edges this calculation has a gap of 5.08 eV.", "At a fixed lattice, zero-point motion moves the valence edge (at Γ) by +236 meV and the conduction edge (at Γ) by −313, and so the gap by −549. At 300 K these are +280, −380 and −659 meV.", "For comparison, the long-range field of polar phonons alone would bind a hole by 228 meV (α = 3.2, with ⟨√m⟩² = 1.5 electron masses), and an electron by 322 meV (α = 4.6, with ⟨√m⟩² = 3 electron masses). That is Fröhlich's αħω, with ε∞ = 4.4, ε₀ = 24.5 and a mean polar phonon of 70 meV. The Born charges and ε∞ are by perturbation theory in our DFT code, with r²SCAN.", "The phonons' mean energy is 41 meV. The atoms' root mean square displacements along one axis at 0 and 300 K are, in pm: O 5.6 and 8.2; Sc 3.8 and 6.1; Tb 3.2 and 7.1.", "The thermal expansion is by the quasi-harmonic approximation to first order, in the learned potential PET-OMat, on a structure that the potential relaxed and DFT didn't. Put on the ground state's own cell, it changes the volume by +0.71% at 0 K and +1.15% at 300 K, by which temperature it has changed a by +0.24%, b by +0.28% and c by +0.62%. In r²SCAN that moves the gap by −20 and −44 meV, with a slope of −0.113 meV/K near 300 K. Such potentials' expansions are typically 10 to 20% off measurement, and they often err on which axis expands more. No other learned potential that this tool uses knows all its elements, to check that by.", "At a fixed lattice, the gap changes by −0.685 meV/K near 300 K. With the expansion's −20 and −44 meV, its shifts at 0 and 300 K would be −570 and −703 meV, with a slope of −0.798 meV/K, but those totals count as no value.", "The phonons were calculated in one supercell, of 80 atoms and with one wave vector for its electrons, and interpolated to a mesh of 14×10×14, with a correction for longer polar waves. Halving that mesh moves the shifts at 0 and 300 K by 10 and 10 meV, and the slope by 0.02 meV/K. The sum's broadening, of 20 meV, makes the polar phonons' part of the slope a tenth or two too steep."]}, "run_times": {"this_calculation": ["Our DFT code, r²SCAN single point, 5 runs (20 atoms): from 7 s (36 k-points) to 12 s (150 k-points) on 4 vCPUs (AMD EPYC), summing to 55 s.", "Our DFT code, r²SCAN DFPT permittivity and Born charges with their ground state (20 atoms, 36 k-points, 144-point k-mesh for the field's response in a reduced basis): 74 s on 16 vCPUs (AMD EPYC).", "The learned potential PET-OMat, relaxation, and quasi-harmonic phonons in supercells (20-atom unit cell): 5.2 min on 4 vCPUs (AMD EPYC).", "Our DFT code, r²SCAN single point with band energies, 4 runs (20 atoms, 36 k-points, bands at 44 k-points): 5 to 7 s each on 16 vCPUs (AMD EPYC), summing to 26 s.", "Our DFT code, r²SCAN single point with band energies, 3 runs (20 atoms, 36 k-points, bands at 4 k-points): 6 s each on 4 vCPUs (AMD EPYC), summing to 18 s."]}}